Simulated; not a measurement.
{"formula": "W2MoS6", "space_group": "P-6m2", "property": "dielectric response", "method": {"name": "r²SCAN perturbation theory for the field, and r²SCAN+rVV10 finite displacements for the vibrations, at 0 K", "program": "dft", "known_error": "In our tests against measurements, in r²SCAN, electronic permittivities over 5, in transition metals' compounds, were typically 16% too high (12 crystals), and static ones under 20 in those compounds were 13% off (10, mostly measured at room temperature)."}, "notes": ["In our tests on crystals that have gaps under 1.5 eV and no Pb or Bi, the electronic permittivity was up to 40% off.", "The indices and the reflectance, at normal incidence, hold well below the gap and above the vibrations, and the polarisability is by Clausius and Mossotti's relation. A single permittivity is a mean over directions, and the single index and the reflectance follow from the mean electronic permittivity. The principal indices are listed lowest first, and the birefringence is their spread.", "Tensors have x along a and y in the plane of a and b, and a Born tensor is that of the atom at its site's listed position, with a row for each direction of the field. An element's sites are numbered in the structure's order.", "The listed frequencies are harmonic, at Γ and transverse, with each degenerate set given once. Stability away from Γ wasn't calculated.", "The values leave out spin–orbit coupling."], "caution": "Some of these results are doubtful; see the notes after them.", "structure": {"cell": {"a": 3.17, "c": 19.293}, "sites": [["W", "2g", 0, 0, 0.3231], ["Mo", "1c", "1/3", "2/3", 0], ["S", "2g", 0, 0, 0.0807], ["S", "2h", "1/3", "2/3", 0.2421], ["S", "2h", "1/3", "2/3", 0.404]], "relaxed_in": "r²SCAN+rVV10", "starting_structure": "a calculated one from the Alexandria database"}, "values": {"static_permittivity": 10.5, "electronic_permittivity": 10.5, "ionic_permittivity": 0.04, "refractive_index": 3.24, "principal_refractive_indices": [2.21, 3.647, 3.647], "birefringence": 1.437, "reflectance_below_the_gap": 0.279, "electronic_polarisability_Å3_per_formula_unit": 30.5, "static_permittivity_tensor": [[13.4, 0, 0], [0, 13.4, 0], [0, 0, 4.89]], "electronic_permittivity_tensor": [[13.3, 0, 0], [0, 13.3, 0], [0, 0, 4.88]], "born_charges_e": [{"site": "W", "mean": -0.35, "tensor": [[-0.4, 0, 0], [0, -0.4, 0], [0, 0, -0.26]]}, {"site": "Mo", "mean": -0.72, "tensor": [[-0.88, 0, 0], [0, -0.88, 0], [0, 0, -0.4]]}, {"site": "S1", "mean": 0.36, "tensor": [[0.44, 0, 0], [0, 0.44, 0], [0, 0, 0.21]]}, {"site": "S2", "mean": 0.18, "tensor": [[0.2, 0, 0], [0, 0.2, 0], [0, 0, 0.13]]}, {"site": "S3", "mean": 0.17, "tensor": [[0.2, 0, 0], [0, 0.2, 0], [0, 0, 0.12]]}], "infrared_active_frequencies_cm-1": [25, 44, 297, 356, 385, 422, 439, 473], "permittivity_that_each_adds": [0.0, 0.0, 0.0, 0.01, 0.03, 0.0, 0.0, 0.0], "other_optical_frequencies_cm-1": [4, 33, 286, 296, 356, 412, 425, 441], "highest_polar_longitudinal_frequency_cm-1": 473}, "ground_state": {"method": "r²SCAN+rVV10", "program": "dft", "energy_above_hull_meV_per_atom": 8, "magnetic_order": "none"}, "notes_on_the_results": {"notes": ["The lowest optical vibration's kinetic energy is 74% W and 26% S, and the highest one's 61% S and 39% Mo.", "The lowest frequency is too near zero to tell whether the crystal would distort, since for such a vibration a real one under 20 cm⁻¹ can't be told from an imaginary one.", "In this method a strain lowers the structure's energy, so it is mechanically unstable, and these values are for it undistorted.", "The remaining notes are on the crystal's structure and ground state.", "The crystal's relaxation moved far from the starting structure.", "At its size, the gap in r²SCAN+rVV10 is typically 20 to 40% too narrow, by our tests, and can be under half the real one."]}, "run_times": {"this_property": ["r²SCAN+rVV10 finite-difference Γ-point phonons with their ground state (9 atoms, 162 k-points): 18 s on 16 vCPUs (AMD EPYC).", "r²SCAN DFPT permittivity and Born charges with their ground state (9 atoms, 162 k-points, further k-points of its own for the field's response): 40 s on 16 vCPUs (Intel Xeon).", "Together these used 15 vCPU-minutes."]}}